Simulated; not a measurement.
{"formula": "SrSn3Se4", "space_group": "Pm", "property": "band gap under pressure", "method": {"name": "r²SCAN+rVV10, from cells of slightly less and more volume with the shape and atoms relaxed, at 0 K", "program": "dft", "known_error": "In our tests of r²SCAN on nine mostly stiff crystals without moments, the gap's dE/d ln V was on average 1.0 eV from the measured one and its dE/dP 7 meV per GPa, though a soft crystal's error per GPa can be many times that."}, "notes": ["The slopes leave out spin–orbit coupling, which can change them."], "caution": "The crystal's structure or ground state is in some doubt; see the notes after the results.", "values": {"gap_slope_with_pressure_meV_per_GPa": -56.8, "gap_slope_with_log_volume_eV": 1.78, "least_direct_gap_slope_with_log_volume_eV": 1.5, "hydrostatic_bulk_modulus_GPa": 31.3}, "structure": {"cell": {"a": 4.446, "b": 4.222, "c": 11.818, "beta": 91.96}, "sites": [["Sr", "1a", 0, 0, 0], ["Sn", "1a", 0.2247, 0, 0.5064], ["Sn", "1b", 0.5238, 0.5, 0.7308], ["Sn", "1b", 0.7349, 0.5, 0.2398], ["Se", "1a", 0.3324, 0, 0.2499], ["Se", "1a", 0.9318, 0, 0.7358], ["Se", "1b", 0.4928, 0.5, 0.9598], ["Se", "1b", 0.8277, 0.5, 0.4642]], "relaxed_in": "r²SCAN+rVV10", "starting_structure": "a calculated one from the Open Quantum Materials Database"}, "ground_state": {"method": "r²SCAN+rVV10", "program": "dft", "energy_above_hull_meV_per_atom": 31, "band_gap_eV": 0.72, "band_gap_with_spin_orbit_eV": 0.67, "magnetic_order": "none"}, "notes_on_the_results": {"notes": ["With 2% less and more volume (steps of 0.02 in ln V), and the shape and atoms relaxed, the pressure changes by +0.68 and −0.57 GPa, which is a bulk modulus of 31.3 GPa. Each 1% of volume changes a by 0.45%, b by 0.12% and c by 0.44%, and the angles too.", "The r²SCAN+rVV10 gap changes by −34 meV when squeezed and by +37 meV when stretched, so dE/d ln V is 1.78 eV and dE/dP is −56.8 meV per GPa.", "The least direct gap changes by −31 meV when squeezed and by +29 meV when stretched, so its dE/d ln V is 1.50 eV and its dE/dP is −47.7 meV per GPa.", "The remaining notes are on the crystal's structure and ground state.", "At its size, the gap in r²SCAN+rVV10 is typically 20 to 40% too narrow, by our tests, and can be under half the real one."]}, "run_times": {"this_property": ["r²SCAN+rVV10 relaxation in a fixed cell, 7 runs (8 atoms, 196 k-points): from 8 s (1 step) to 46 s (6 steps) on 16 vCPUs (AMD EPYC), summing to 3.4 min.", "r²SCAN+rVV10 single point with band energies, 2 runs (8 atoms, 100 k-points, bands at 60 k-points): 9 to 11 s each on 16 vCPUs (AMD EPYC).", "r²SCAN+rVV10 single point with band energies (8 atoms, 100 k-points, bands at 45 k-points): 27 s on 4 vCPUs (AMD EPYC).", "Together these used 62 vCPU-minutes."]}}